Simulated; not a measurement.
{"formula": "Ba5SrZn4", "space_group": "P4/mmm", "property": "electric field gradients and quadrupole couplings", "method": {"name": "r²SCAN", "program": "dft", "known_error": "In our tests on 74 crystals, 83 quadrupole couplings of various elements lay typically 10% from the measured ones, and within 25% four times in five, though small ones can be far off."}, "notes": ["The gradients are for atoms at rest. Vzz is the tensor's principal value of largest size. A coupling is the size of eQVzz/h, for the isotope's tabulated quadrupole moment Q (Stone, IAEA, INDC(NDS)-0833, 2021). A site's number counts its element's sites in the structure's order."], "caution": "Some of these results are doubtful; see the notes after them.", "values": {"sites": {"Ba1": {"Vzz_1e21_V_per_m2": null}, "Ba2": {"Vzz_1e21_V_per_m2": 0.6, "asymmetry": 0.0, "isotope": "137Ba", "quadrupole_coupling_size_MHz": 3.45, "highest_NQR_line_MHz": 1.73}, "Ba3": {"Vzz_1e21_V_per_m2": -0.89, "asymmetry": 0.0, "isotope": "137Ba", "quadrupole_coupling_size_MHz": 5.1, "highest_NQR_line_MHz": 2.55}, "Sr": {"Vzz_1e21_V_per_m2": -0.72, "asymmetry": 0.0, "isotope": "87Sr", "quadrupole_coupling_size_MHz": 5.29, "highest_NQR_line_MHz": 0.882}, "Zn1": {"Vzz_1e21_V_per_m2": -0.11, "asymmetry": 0.0, "Vzz_axis": "along c", "isotope": "67Zn", "quadrupole_coupling_size_MHz": 0.321, "highest_NQR_line_MHz": 0.096}, "Zn2": {"Vzz_1e21_V_per_m2": 0.61, "asymmetry": 0.0, "Vzz_axis": "along c", "isotope": "67Zn", "quadrupole_coupling_size_MHz": 1.79, "highest_NQR_line_MHz": 0.537}}}, "structure": {"cell": {"a": 4.107, "c": 23.107}, "sites": [["Ba", "1a", 0, 0, 0], ["Ba", "2g", 0, 0, 0.1767], ["Ba", "2g", 0, 0, 0.3487], ["Sr", "1d", 0.5, 0.5, 0.5], ["Zn", "2h", 0.5, 0.5, 0.0874], ["Zn", "2h", 0.5, 0.5, 0.2665]], "relaxed_in": "r²SCAN", "starting_structure": "a calculated one from the Alexandria database"}, "ground_state": {"method": "r²SCAN", "program": "dft", "energy_above_hull_meV_per_atom": 36, "magnetic_order": "none"}, "notes_on_the_results": {"notes": ["In 10²¹ V/m², Vzz comes out as −0.15 (asymmetry 0.00) at Ba1. That isn't given as a value, since it changes much with the k-points.", "At Ba2, Ba3 and Sr, a coarser mesh of k-points may change the gradient by up to a quarter, or by 0.04 × 10²¹ V/m² where it is small."]}, "run_times": {"this_property": ["r²SCAN single point with electric field gradients, 2 runs (10 atoms): 12 s (484 k-points) and 23 s (1,024 k-points) on 16 vCPUs (AMD EPYC)."]}}